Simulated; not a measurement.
{"formula": "K4UTa3O12", "space_group": "Im-3m", "property": "band gap", "method": {"name": "HSE06, without phonons or spin–orbit coupling", "program": "dft", "known_error": "We have no test on such magnets, and in our tests on four magnetic dioxides of actinides HSE06 missed the measured gap by 0.3 eV on average."}, "notes": ["Spin–orbit coupling, which is left out, splits a partly filled f shell, and may change this gap markedly.", "The remaining notes are on the crystal's structure and ground state.", "The ground state's moments on uranium are the spins alone, without the orbital moments that spin–orbit coupling brings. The real moments on uranium, and their order, may be quite different, or they may vanish.", "r²SCAN+U can choose the wrong magnetic order, or give one to a crystal that really has none."], "caution": "The crystal's structure or ground state is in some doubt; see the notes after the results.", "structure": {"cell": {"a": 8.146}, "sites": [["K", "8c", 0.25, 0.25, 0.25], ["U", "2a", 0, 0, 0], ["Ta", "6b", 0, 0.5, 0.5], ["O", "12d", 0.25, 0, 0.5], ["O", "12e", 0.2605, 0, 0]], "relaxed_in": "r²SCAN+U (U = 1 eV on uranium)", "starting_structure": "a calculated one from the Alexandria database"}, "values": {"band_gap_eV": 3.35, "gap_type": null, "least_direct_gap_eV": null, "band_gap_with_spin_orbit_eV": null, "sizes_of_the_largest_moments_within_atomic_spheres_μB": {"U": 0.87}}, "ground_state": {"method": "r²SCAN+U", "program": "dft", "energy_above_hull_meV_per_atom": 29, "band_gap_eV": 2.28, "band_gap_with_spin_orbit_eV": 1.99, "magnetic_order": "antiferromagnetic"}, "notes_on_the_results": {"notes": ["Whether the gap is direct is left open, since the calculated cell, of 40 atoms, is nearly 8 copies of a smaller one, whose bands it folds together.", "HSE06 with spin–orbit coupling isn't set up here for magnets. The change that the coupling makes in r²SCAN+U would leave a gap of 3.06 eV, but what it does to this partly filled shell there needn't hold in HSE06.", "The remaining notes are on the crystal's structure and ground state.", "The spins lie 7.1 Å or more apart and hardly couple, so they would be paramagnetic at all but the lowest temperatures.", "The ground state's band edges weren't searched for again with spin–orbit coupling, so its gap with that may be too wide."]}, "run_times": {"this_property": ["HSE06 single point with band energies, 2 runs (40 atoms, 18 k-points, bands at 4 k-points, spin-polarised): 6.6 to 9.3 min each on 32 vCPUs (Intel Xeon).", "PBEsol+U single point, 2 runs (40 atoms, 4 k-points, spin-polarised): 16 to 30 s each on 4 vCPUs (Intel Xeon).", "PBEsol+U search for the lowest filling of the orbitals (40 atoms, 4 k-points, spin-polarised, light settings): 42 s on 4 vCPUs (Intel Xeon).", "Together these used 8.6 vCPU-hours."]}}